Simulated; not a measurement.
{"molecule": "Zn(OMe)2", "what": "The cross section and rate for the ionisation of dimethoxozinc by electrons, with its polarisability, in the gas", "formula": "C2H6O2Zn", "ligands": {"OMe": "methoxo"}, "about": "Each species is calculated as one molecule in vacuum, in its lowest form found. Molecules are chosen to fill series, and some have never been made.", "series": ["The ions of M(OMe)2, in the gas", "The ions of Zn(OMe)X, in the gas", "The ions of ZnX2, in the gas", "The ions of ZnH₂₋ₙ(OMe)ₙ, in the gas", "The ions of ZnMe₂₋ₙ(OMe)ₙ, in the gas", "The ions of ZnEt₂₋ₙ(OMe)ₙ, in the gas", "The ions of ZnCl₂₋ₙ(OMe)ₙ, in the gas"], "method": {"structure": "The lowest form found of the neutral, a singlet, from starts that the learned potential OrbMol-v2 proposed. It was relaxed in ωB97X-D3(BJ), in PySCF.", "cross_section": "The binary-encounter-Bethe (BEB) model of Kim and Rudd (Phys. Rev. A 50, 3954), a formula with no fitted constant, on the binding and kinetic energies of Hartree–Fock orbitals from PySCF 2.15.1. Those are in def2-TZVP. The level with the largest share (95%) of the orbital that ωB97X-D3(BJ)'s ion lacks is moved to ωB97M-V's vertical ionisation energy, as is any that lies above that, and the others keep Hartree–Fock's energies, which are often too deep. The rates depend strongly on those levels, so they're rougher than the peak. It's the total over all the ions that a collision gives, but leaves out excitation followed by autoionisation. Orbitals of like energies are listed together. Atoms beyond Ne have that basis uncontracted, and SBKJC core potentials, after Huo and Kim (Chem. Phys. Lett. 319, 576). Ionisation from those cores is left out.", "on_G₀W₀'s_levels": "The same sum, on ωB97X-D3(BJ)'s orbitals in that basis, with their binding energies from PySCF's G₀W₀ (density-fitted, by analytic continuation), and with no level moved. Each estimates a band of the photoelectron spectrum, without spin–orbit coupling, though beyond about 20 eV a real band often breaks up into satellites. Levels that DFT puts deeper than 40 eV only keep DFT's energies, and are marked so. A level's make-up is Löwdin's, in the free atoms' orbitals.", "dipole_and_polarisability": "ωB97M-V without its VV10 term, in PySCF, with all electrons in x2c-TZVPPall and diffuse functions. The polarisability is the electronic part alone, from the dipole in small static fields."}, "checks_against_measurements": ["On 13 measured peak cross sections of main-group molecules (etchants, CO2 and halides of Si, Ga, Ge and Sn), BEB on Hartree–Fock's levels is off by a mean of 1.54 Å² (20.6%), and it misses the limits that were set beforehand (20% in values, 50% in their differences, and 85% of those with the right sign). Its mean signed error is -9.8%, and its largest is 3.71 Å². Its differences between related molecules are 38% off, and 10 of the 11 that are clearly not zero have the right sign. On those 13, BEB on G₀W₀'s levels is off by 22.7%, and misses the limits too. On 7 more (alcohols, oxides of nitrogen and C2H2), which are too few to judge, the two are off by 12.5% and 20.6%, or 16.1% and 19.5% with a rough value for SiMe4.", "The rates, and the cross sections away from the peak, aren't checked.", "On 240 measured photoelectron bands up to 20 eV, of 50 small closed-shell molecules with no metal (matched in order), G₀W₀ is off by a mean of 0.24 eV (1.6%) and at most 1.0 eV, which passes the limit of 3% that was set beforehand. On 58 measured first bands of closed shells, many with heavy atoms, G₀W₀ is off by a mean of 0.15 eV (1.3%) and at most 0.5 eV, which passes the limit of 3% that was set beforehand. Radicals' aren't checked.", "On 16 measured polarisabilities (of hydrides, halides, three metallocenes and OsO4), ωB97M-V is off by a mean of 0.31 Å³ (3.6%), which passes the limit of 6% that was set beforehand, as do its trends. It had no case like this one, so this counts as unchecked."], "vertical_ionisation_energy_eV": {"ωB97M-V": 9.87, "PBE0-D3(BJ)": 9.4, "r²SCAN-D4": 9.06, "B2GP-PLYP-D3(BJ)": 9.96, "CCSD(T)": 10.0}, "Hartree–Fock_orbitals_[binding_eV,kinetic_eV,electrons]": [[11.4, 59.1, 4, "moved to the ionisation energy"], [11.6, 52.7, 2], [11.8, 54.2, 2], [15.5, 56.0, 2], [15.5, 61.6, 2], [16.4, 35.9, 6], [16.5, 51.2, 2], [21.5, 231.3, 2], [22.2, 296.2, 8], [24.3, 46.6, 2], [24.8, 69.9, 2], [35.2, 70.8, 4], [106.6, 151.1, 6], [158.9, 79.1, 2], [306.4, 436.0, 4], [558.3, 794.5, 4]], "BEB_cross_section_Å²": {"10 eV": 0.0214, "12 eV": 0.429, "15 eV": 1.36, "20 eV": 3.44, "30 eV": 6.91, "50 eV": 10.2, "70 eV": 11.3, "100 eV": 11.5, "200 eV": 9.84, "500 eV": 6.27, "1000 eV": 3.97}, "its_peak": {"eV": 89, "Å²": 11.5}, "BEB_rate_coefficient_for_Maxwellian_electrons_m³_per_s": {"kT = 2 eV": {"value": 2.4e-16, "with_the_methods'_highest_and_lowest_ionisation_energies": [2.2e-16, 3.5e-16]}, "kT = 3 eV": {"value": 1.9e-15, "with_the_methods'_highest_and_lowest_ionisation_energies": [1.9e-15, 2.5e-15]}, "kT = 5 eV": {"value": 1.3e-14, "with_the_methods'_highest_and_lowest_ionisation_energies": [1.3e-14, 1.5e-14]}, "kT = 10 eV": {"value": 7e-14, "with_the_methods'_highest_and_lowest_ionisation_energies": [6.9e-14, 7.6e-14]}}, "on_G₀W₀'s_levels": {"G₀W₀_levels_[binding_eV,kinetic_eV,electrons,make-up]": [[10.2, 66.4, 4, "76% O 2p"], [10.6, 55.6, 2, "73% O 2p"], [10.9, 57.1, 2, "59% O 2p"], [14.3, 91.3, 2, "41% O 2p, 21% C 2p"], [14.5, 67.1, 2, "47% O 2p, 27% C 2p"], [15.2, 55.0, 2, "45% C 2p, 24% H 1s"], [15.3, 62.0, 2, "45% C 2p, 22% H 1s"], [15.4, 36.9, 4, "46% C 2p, 27% O 2p"], [17.8, 195.8, 2, "59% Zn 3d"], [17.8, 275.9, 4, "90% Zn 3d"], [17.8, 304.9, 4, "100% Zn 3d"], [21.9, 45.2, 2, "36% C 2s, 32% H 1s"], [22.2, 55.8, 2, "35% C 2s, 30% H 1s"], [30.0, 70.9, 4, "67% O 2s"], [91.0, 150.4, 6, "100% Zn 3p", "DFT's"], [138.3, 78.7, 2, "99% Zn 3s", "DFT's"], [280.5, 435.6, 4, "99% C 1s", "DFT's"], [522.3, 793.9, 4, "100% O 1s", "DFT's"]], "BEB_cross_section_Å²": {"12 eV": 0.482, "15 eV": 1.46, "20 eV": 3.82, "30 eV": 7.53, "50 eV": 11.1, "70 eV": 12.2, "100 eV": 12.4, "200 eV": 10.8, "500 eV": 6.92, "1000 eV": 4.4}, "its_peak": {"eV": 90, "Å²": 12.5}, "BEB_rate_coefficient_for_Maxwellian_electrons_m³_per_s": {"kT = 2 eV": 2.5e-16, "kT = 3 eV": 2.1e-15, "kT = 5 eV": 1.4e-14, "kT = 10 eV": 7.6e-14}, "agreement": "Its first level, at 10.14 eV, is 3% above ωB97M-V's vertical ionisation energy. Its peak is 8% above that on Hartree–Fock's levels, and its rate at kT = 3 eV is 8% above theirs."}, "in_ωB97M-V": {"dipole_moment_D": 1.37, "mean_polarisability_Å³": 8.56}, "atoms_in_ωB97X-D3(BJ)_Å": "Zn 0.000 0.000 0.000; C 2.485 -1.106 -0.750; O 1.286 -1.209 -0.015; H 2.310 -1.067 -1.833; H 3.074 -0.222 -0.470; H 3.096 -1.991 -0.543; C -1.586 2.138 0.924; O -1.388 1.091 0.002; H -1.642 1.780 1.961; H -0.795 2.899 0.870; H -2.536 2.631 0.691", "run_times": ["ωB97X-D3(BJ) relaxations of a neutral species, with its vibrations, and its single points in four functionals and with spin–orbit coupling, and its ions at that structure, its Hartree–Fock orbitals and its dipole in small fields, in PySCF (11 atoms): 718 s on 4 vCPUs (AMD EPYC).", "ωB97X-D3(BJ) single points of a neutral and its cation, with the neutral's Hartree–Fock orbitals and G0W0 levels, in PySCF (11 atoms): 71 s on 4 vCPUs (AMD EPYC)."]}